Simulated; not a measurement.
{"title": "HF breaking the Si–O back bond of (*NH)₂(*O)SiF, with a second HF as the proton's relay, on α-cristobalite SiO₂(101) with 4.9 single silanols per nm²", "sort": "cleavage of a back bond", "process": "chemical etching, by neutral molecules or atoms in a vacuum, with no ions, light or solvent", "equation": "(*NH)₂(*O)SiF + HF(g) + HF(g) → (*NH)₂SiF₂ + *OH + HF(g)", "notation": "A star marks an atom that is bound to the rest of the solid, a dot a dangling bond, and (g) one molecule or atom in the gas.", "surface": "α-cristobalite SiO₂(101) with 4.9 single silanols per nm². NH took the place of two of the O atoms that bind the reacting atom to the solid. On the reacting Si atom, F took the place of OH.", "molecules": ["HF, hydrogen fluoride"], "series": [{"series": "A molecule breaks one of a surface atom's bonds (the etchant: HF; the surface: α-cristobalite SiO₂(101) with 4.9 single silanols per nm²; the site: 1; the bond: to *O (a back bond); the atom's end groups: F; the atom's bonds to the solid: 3; the atom's replaced neighbours: 2 NH)", "what_changes": "the proton's relay", "here": "HF"}, {"series": "A molecule breaks one of a surface atom's bonds (the etchant: HF; the proton's relay: HF; the surface: α-cristobalite SiO₂(101) with 4.9 single silanols per nm²; the site: 1; the atom's end groups: F; the atom's bonds to the solid: 3; the atom's replaced neighbours: 2 NH; the kind of bond: one to the solid)", "what_changes": "the bond", "here": "to *O (a back bond)"}, {"series": "A molecule breaks one of a surface atom's bonds (the etchant: HF; the proton's relay: HF; the surface: α-cristobalite SiO₂(101) with 4.9 single silanols per nm²; the site: 1; the atom's end groups: F; the atom's bonds to the solid: 3; the kind of bond: one to the solid)", "what_changes": "the atom's replaced neighbours, and where an atom has unlike bonds the one that breaks", "here": "2 NH, bond to *O (a back bond)"}], "method": {"slab": "The slab was cut from the bulk crystal, with two sheets of tetrahedra. Its lowest layers are held at the bulk's places, and their cut bonds are capped with H. Its top was annealed with the learned potential PET-MAD-S 1.6, and r²SCAN+rVV10 then chose among several forms. For this record DFT relaxed all but the 40 held atoms of the slab's 113 (Si₃₂N₂H₁₇O₆₁F), in a periodic cell of 12.86 by 12.86 Å at 99° (1.63 nm²) that is 25 Å high. The cell's sides and the held atoms' places were set beforehand, with our DFT code, another plane-wave PAW code.", "dft": "Plane-wave PAW DFT in VASP 6.6.1, with a cutoff of 500 eV, the Γ point alone, Gaussian smearing of 0.01 eV and a dipole correction. Each gas is one molecule in a box, at the same cutoff. The PAW datasets are VASP's F_GW_new, H_GW, N_GW_new, O_GW_new and Si, whose projectors are applied in real space on slabs. Structures were converged on r²SCAN+rVV10's own forces, to 0.03 eV/Å unless a doubt says otherwise, by our optimiser, in which a learned potential only chooses the next point. Each energy is then a single point from a fresh start, with its total moment held at a whole number. Where a closed shell on a slab had orbitals that polarise easily, or a narrow gap, a start with opposed moments was tried too, and a triplet if that won, if the gap was narrow or, in r²SCAN+rVV10, if one atom had filled and empty levels close together. A molecule with a small gap was tried at other total moments. Other methods began from r²SCAN+rVV10's moments, and on a slab kept an open shell's total. The lowest state is given, and that search can miss a lower one. The values in HSE06-D3(BJ), rev-vdW-DF2 and RPBE are such single points on r²SCAN+rVV10's structures, and not those methods' own minima or saddles. RPBE has no dispersion term, so can put a state that dispersion binds, as it does a large adsorbed molecule, far too high. Short launches in RPBE start each run, seed its spins, and print the charges of r²SCAN+rVV10's orbitals, which they then hold still. Their energies and forces, of which VASP can warn, aren't used. HSE06's exact exchange is on VASP's coarser grid (PRECFOCK = Fast), which by an estimate puts about 1% of such cases off by 0.02 to 0.05 eV, or over 10% of a small value.", "search": "Paths were searched with the potential PET-MAD (PET-MAD-S 1.6, learned from r²SCAN without spin), with D3(BJ) added. From 1 choice of reacting atoms it relaxed 171 poses with the bonds half made, tried to climb from 25 of them to saddles, and drove the bonds from 16 other starts, and found 29 paths, repeats included. 8 of the lowest paths were then tried in DFT. The record gives one that runs downhill from the gas if there is one, and otherwise the lowest, preferring those without side reactions. Each saddle has a negative curvature in DFT, and was followed down on both sides. A lower path, or another reaction altogether, may exist. Any barrier between the gas and the path's start wasn't searched for in DFT. Beside those counts, a second search from 35 new starts, with another learned potential, offered DFT two further paths. The path that is given came from it. The lowest product was also sought by a second search, from new starts. Adsorbed forms were then sought again, by 236 relaxations on PET-MAD, this time also keeping those in which a proton passes to a base. DFT relaxed 1 of the new forms, which gave the adsorbed complex.", "clusters": "A value “on a cluster” is the slab's in HSE06-D3(BJ), plus the named method's less HSE06-D3(BJ)'s on H9F3N2OSi2, which is cut from each structure around the reacting atoms, with H on its 5 cut bonds. A gas is its own cluster. Those runs are PySCF's, all-electron and scalar-relativistic (X2C), with density fitting and no counterpoise correction. The functionals are in x2c-TZVPPall with added diffuse functions, and the VV10 and rVV10 terms are evaluated on densities that were converged without them. CCSD(T) is on restricted Hartree–Fock orbitals in x2c-TZVPPall, with a frozen core, and without the empty natural orbitals that MP2 and HSE06 hardly fill. MP2 adds those orbitals and the step to x2c-QZVPPall with diffuse functions, without extrapolating. Whatever the cluster leaves out, such as most of a molecule's binding by dispersion, stays the hybrid's. In six steps of deposition, ωB97M-V's values on a cluster lay a mean 0.07 eV (6%) from its values on the whole slab in our DFT code, mostly binding more, and 0.19 eV (25%) for one adsorption.", "zero_point_terms": "They are harmonic, from the vibrations of 12 atoms at and around the reacting bonds, with all the others held. DFT's are from central differences of 0.03 Å, which soften the turning of an X–H, so that a free H₂'s or HF's reads up to about 200i cm⁻¹. "}, "known_errors": ["Where 17 saddles from the same search were set against experiments, mostly for small molecules on silicon and metals, r²SCAN+rVV10's energy from the gas was off by 0.38 eV on average (70% of their mean size), and too low in 16. Against seven measured activation energies of eliminations from silanes, halodisilanes and germanes in the gas, r²SCAN+rVV10 with zero-point terms was off by 0.18 eV on average (8%), and missed our mark on the changes between like reactions (0.28 eV off, or about 100% of their mean size). On those molecules ωB97M-V (7%) and CCSD(T) (5%) met our marks. The highest step of one atom's removal didn't predict the measured activation energies of eight whole etches of Si and SiO₂, and missed our mark. Three of those, all by halogens or their atoms, had a stage for which no path to a stable product was found, and the other five were off by 0.8 eV on average (about 80%). These checks, and any counts of repeated searches, are from calculations in our DFT code, another code. The quickest 26 of 28 steps that were searched afresh in both codes had the same sort of outcome, though in one a search found only a part of the path. Their r²SCAN+rVV10 barriers and other energies differed by a mean 0.018 eV (under 2%), and by at most 0.05 eV but for two reaction energies (0.13 and 0.28 eV), whose searches probably found different products. The other 2 weren't compared.", "In a random 44 steps with a whole barrier, a harder search from another seed moved that by a mean 0.04 eV (3%), and lowered no highest saddle by over 0.05 eV, but in two it found only a barrier 0.3 or 0.5 eV (5 or 48%) higher. Of eight with a partial or stray path, it lowered one by 1.05 eV (75% of those barriers' mean). Of 11 with no barrier, it gave a saddle in one. ", "Energies are electronic ones, extrapolated to no smearing, with no zero-point, thermal or entropy terms and no spin–orbit coupling. They hold for this slab and coverage, and the slab's size wasn't varied for this case.", "A lower adsorbed form may still lie nearby. "], "doubts": ["Some of these results are doubtful; see the notes after them."], "reacting_bonds": {"mechanism_searched": "The reacting Si atom gains F, and the O atom from which it parts gains H. The proton goes by way of a second HF, which takes it and gives up one of its own.", "site_and_mechanism": "by a relay", "bonds_to_form": ["Si81–F114", "F116–H115", "O57–H117"], "bonds_to_break": ["F114–H115", "F116–H117", "Si81–O57"]}, "outcome": "Two saddles were found on the path.", "values": [{"quantity": "barrier, for a later part of the step", "definition": "The energy of saddle 1 less that of the adsorbed complex. It's the path's largest rise from a minimum to a later saddle. The path itself starts 1.82 eV above the latter, and no barrier between those two was calculated.", "eV": {"r²SCAN+rVV10": 2.0, "CCSD(T) on a cluster": 2.26, "HSE06-D3(BJ)": 2.09, "rev-vdW-DF2": 1.92, "RPBE": 2.04, "ωB97M-V on a cluster": 2.08}, "agreement": "The slab's 3 methods with dispersion span 0.17 eV, or 8% of r²SCAN+rVV10's value.", "zero_point_term_to_add_eV": {"r²SCAN+rVV10": -0.01}}, {"quantity": "saddle's energy from the gas, for a later part of the step", "definition": "The energy of saddle 1 less that of the reactants apart. It's negative where the saddle lies below the gas's level.", "eV": {"r²SCAN+rVV10": 0.56, "CCSD(T) on a cluster": 0.98, "HSE06-D3(BJ)": 0.78, "rev-vdW-DF2": 0.58, "RPBE": 1.28, "ωB97M-V on a cluster": 0.76}, "agreement": "The slab's 3 methods with dispersion agree on the sign, and span 0.22 eV, or 39% of r²SCAN+rVV10's value. RPBE, without dispersion, has the same sign as r²SCAN+rVV10.", "zero_point_term_to_add_eV": {"r²SCAN+rVV10": 0.15}}, {"quantity": "reverse barrier, for a part of the step", "definition": "The energy of saddle 1 less that of the path's end. It's the largest such rise on the way back from the path's end.", "eV": {"r²SCAN+rVV10": 1.18, "CCSD(T) on a cluster": 1.4, "HSE06-D3(BJ)": 1.25, "rev-vdW-DF2": 1.04, "RPBE": 1.32, "ωB97M-V on a cluster": 1.25}, "agreement": "The slab's 3 methods with dispersion span 0.21 eV, or 18% of r²SCAN+rVV10's value.", "zero_point_term_to_add_eV": {"r²SCAN+rVV10": -0.01}}, {"quantity": "adsorption energy", "definition": "The energy of the adsorbed complex less that of the reactants apart. It's negative where the gas binds, before it reacts. Only places near the reacting sites were searched.", "eV": {"r²SCAN+rVV10": -1.44, "CCSD(T) on a cluster": -1.28, "HSE06-D3(BJ)": -1.31, "rev-vdW-DF2": -1.34, "RPBE": -0.76, "ωB97M-V on a cluster": -1.32}, "agreement": "The slab's 3 methods with dispersion agree on the sign, and span 0.13 eV, or 9% of r²SCAN+rVV10's value. RPBE, without dispersion, has the same sign as r²SCAN+rVV10.", "zero_point_term_to_add_eV": {"r²SCAN+rVV10": 0.16}}, {"quantity": "reaction energy", "definition": "The energy of the products apart less that of the reactants apart. It's negative where the step releases energy. The surface after was relaxed from this path's end, and may not be in its lowest form.", "eV": {"r²SCAN+rVV10": -0.07, "CCSD(T) on a cluster": 0.03, "HSE06-D3(BJ)": 0.02, "rev-vdW-DF2": 0.03, "RPBE": 0.18, "ωB97M-V on a cluster": -0.01}, "agreement": "The slab's 3 methods with dispersion lie on both sides of zero, and span 0.10 eV. RPBE, without dispersion, has the opposite sign to r²SCAN+rVV10. CCSD(T) on a cluster has the opposite sign to r²SCAN+rVV10.", "zero_point_term_to_add_eV": {"r²SCAN+rVV10": 0.09}}, {"quantity": "reaction energy to the lowest product found", "definition": "The same equation's energy, to the lowest product of a separate search over sites and conformers, which a learned potential proposed and DFT relaxed. No path to that product was calculated. This case's series take this value. Its route or site: by a relay. In it O57 is bonded to H117 and Si53; Si81 is bonded to F113, F114, N78 and N85; F114 is bonded to Si81; H117 is bonded to O57.", "eV": {"r²SCAN+rVV10": -0.24, "HSE06-D3(BJ)": -0.1, "rev-vdW-DF2": -0.17, "RPBE": 0.09}, "agreement": "The slab's 3 methods with dispersion agree on the sign, and span 0.14 eV, or 58% of r²SCAN+rVV10's value. RPBE, without dispersion, has the opposite sign to r²SCAN+rVV10."}, {"quantity": "reaction energy before anything leaves", "definition": "The energy of the path's end less that of the reactants apart.", "eV": {"r²SCAN+rVV10": -0.62, "CCSD(T) on a cluster": -0.43, "HSE06-D3(BJ)": -0.47, "rev-vdW-DF2": -0.46, "RPBE": -0.04, "ωB97M-V on a cluster": -0.49}, "agreement": "The slab's 3 methods with dispersion agree on the sign, and span 0.16 eV, or 26% of r²SCAN+rVV10's value. RPBE, without dispersion, has the same sign as r²SCAN+rVV10.", "zero_point_term_to_add_eV": {"r²SCAN+rVV10": 0.16}}, {"quantity": "desorption energy of what leaves", "definition": "The energy of the products apart less that of the path's end. It includes the surface's relaxation afterwards, and no barrier to it was searched for. In r²SCAN+rVV10 its surface after the step lies 0.17 eV above the lowest product found, so a better way to the gas may need up to that much less.", "eV": {"r²SCAN+rVV10": 0.55, "CCSD(T) on a cluster": 0.46, "HSE06-D3(BJ)": 0.49, "rev-vdW-DF2": 0.49, "RPBE": 0.21, "ωB97M-V on a cluster": 0.48}, "agreement": "The slab's 3 methods with dispersion agree on the sign, and span 0.06 eV, or 11% of r²SCAN+rVV10's value. RPBE, without dispersion, has the same sign as r²SCAN+rVV10.", "zero_point_term_to_add_eV": {"r²SCAN+rVV10": -0.08}}], "notes": ["No rate is given, since the barrier or the vibrations that were calculated don't support one."], "states": {"about": "All of these are r²SCAN+rVV10's, unless a key names another method. An atom's number is its place in the cell, and a bonded neighbour is any atom within about 1.3 times the sum of the covalent radii, which at a saddle can be a mere contact. Energies count from the surface before the step, with any arriving gas far away. An imaginary wavenumber is from DFT's curvature along a direction that the optimiser's model gave, so its size is roughly a lower limit. Stiff vibrations are the harmonic ones above 1300 cm⁻¹, of the atoms around the reacting bonds alone. A slab's gap and edges are those of the whole thin slab at its k-points, surface states and underside included, so they aren't the material's own. Where a molecule has no bound empty level, its LUMO is a state of its box. The dipole is the whole cell's, and is positive where its positive end is on top. Bader's charges are from VASP's smooth valence density, in basins that critic2 found, and in tests lay up to 0.23 e from those of our DFT code (about 6% of Si's, and 10% of H's). ", "in_order": [{"state": "the surface before the step", "is": "a minimum", "lengths_Å": {"Si81–O57": 1.62}, "stiff_vibrations_per_cm": [3495, 3522], "bonded_neighbours_Å": {"O57": "Si53 1.62, Si81 1.62", "Si81": "F113 1.60, O57 1.62, N78 1.70, N85 1.70"}, "bader_charges_e": {"O57": -1.63, "Si81": 3.19}, "gap_eV": {"r²SCAN+rVV10": 5.85, "HSE06-D3(BJ)": 6.76}, "band_edges_from_the_vacuum_eV": {"r²SCAN+rVV10": {"highest_filled": -7.33, "lowest_empty": -1.48}, "HSE06-D3(BJ)": {"highest_filled": -8.11, "lowest_empty": -1.35}}, "dipole_e_Å": 0.04, "angles_deg": {"Si81–O57–Si53": 135}}, {"state": "the first arriving gas", "is": "a molecule of HF", "lengths_Å": {"F114–H115": 0.92}, "stiff_vibrations_per_cm": [4055], "bonded_neighbours_Å": {"F114": "H115 0.92", "H115": "F114 0.92"}, "bader_charges_e": {"F114": -0.77, "H115": 0.77}, "homo_lumo_gap_eV": {"r²SCAN+rVV10": 9.72, "HSE06-D3(BJ)": 10.73}}, {"state": "the second arriving gas", "is": "a molecule of HF", "lengths_Å": {"F116–H117": 0.92}, "stiff_vibrations_per_cm": [4055], "bonded_neighbours_Å": {"F116": "H117 0.92", "H117": "F116 0.92"}, "bader_charges_e": {"F116": -0.77, "H117": 0.77}, "homo_lumo_gap_eV": {"r²SCAN+rVV10": 9.72, "HSE06-D3(BJ)": 10.73}}, {"state": "the adsorbed complex", "is": "a minimum off the path, the lowest that was found with the gas whole, which may lie at another site", "energy_eV": -1.44, "lengths_Å": {"F116–H115": 3.38, "F114–H115": 0.98, "F116–H117": 0.96, "H115–O98": 1.51, "H117–O97": 1.58}, "stiff_vibrations_per_cm": [2965, 3185, 3513, 3525], "bonded_neighbours_Å": {"O97": "H101 0.97, Si73 1.65", "O98": "H102 0.99, Si74 1.64", "F114": "H115 0.98", "H115": "F114 0.98", "F116": "H117 0.96", "H117": "F116 0.96"}, "bader_charges_e": {"O97": -1.47, "O98": -1.49, "F114": -0.81, "H115": 0.78, "F116": -0.8, "H117": 0.77, "sum over the atoms from the gas": -0.06}, "gap_eV": {"r²SCAN+rVV10": 5.78, "HSE06-D3(BJ)": 6.75}, "dipole_e_Å": -0.28}, {"state": "the path's start", "is": "a minimum", "energy_eV": 0.38, "lengths_Å": {"Si81–F114": 3.35, "F116–H115": 1.36, "O57–H117": 0.98, "F114–H115": 1.01, "F116–H117": 4.21, "Si81–O57": 1.79}}, {"state": "saddle 1", "is": "a saddle", "energy_eV": 0.56, "lengths_Å": {"Si81–F114": 2.42, "F116–H115": 1.2, "O57–H117": 0.98, "F114–H115": 1.08, "F116–H117": 4.39, "Si81–O57": 1.8}, "angles_deg": {"H115–F114–Si81": 133, "O57–Si81–F114": 88, "F114–H115–F116": 174, "H117–F116–H115": 56, "F116–H117–O57": 66, "Si81–O57–H117": 111}, "stiff_vibrations_per_cm": [1799, 3468, 3478, 3514], "bonded_neighbours_Å": {"O57": "H117 0.98, Si53 1.75, Si81 1.80", "Si81": "F113 1.59, N85 1.67, N78 1.69, O57 1.80", "F114": "H115 1.08", "H115": "F114 1.08, F116 1.20", "F116": "H115 1.20", "H117": "O57 0.98"}, "bader_charges_e": {"O57": -1.55, "Si81": 3.17, "F114": -0.81, "H115": 0.75, "F116": -0.78, "H117": 0.71}, "gap_eV": {"r²SCAN+rVV10": 5.91, "HSE06-D3(BJ)": 6.95}, "dipole_e_Å": -0.64}, {"state": "intermediate 1", "is": "a minimum", "energy_eV": 0.13, "lengths_Å": {"Si81–F114": 1.73, "F116–H115": 0.97, "O57–H117": 0.98, "F114–H115": 1.45, "F116–H117": 4.63, "Si81–O57": 1.84}}, {"state": "saddle 2", "is": "a saddle", "energy_eV": 0.18, "lengths_Å": {"Si81–F114": 1.67, "F116–H115": 0.95, "O57–H117": 0.97, "F114–H115": 1.53, "F116–H117": 5.17, "Si81–O57": 2.07}, "angles_deg": {"H115–F114–Si81": 177, "O57–Si81–F114": 79, "F114–H115–F116": 173, "H117–F116–H115": 33, "F116–H117–O57": 19, "Si81–O57–H117": 105}, "stiff_vibrations_per_cm": [3419, 3457, 3509, 3692], "bonded_neighbours_Å": {"O57": "H117 0.97, Si53 1.67, Si81 2.07", "Si81": "F113 1.63, F114 1.67, N85 1.70, N78 1.72, O57 2.07", "F114": "Si81 1.67", "H115": "F116 0.95", "F116": "H115 0.95", "H117": "O57 0.97"}, "bader_charges_e": {"O57": -1.48, "Si81": 3.19, "F114": -0.85, "H115": 0.82, "F116": -0.83, "H117": 0.66}, "gap_eV": {"r²SCAN+rVV10": 5.55, "HSE06-D3(BJ)": 6.54}, "dipole_e_Å": -0.25}, {"state": "the path's end", "is": "a minimum", "energy_eV": -0.62, "lengths_Å": {"Si81–F114": 1.62, "F116–H115": 0.95, "O57–H117": 0.97, "F114–H115": 1.63, "F116–H117": 4.08, "Si81–O57": 3.1}, "stiff_vibrations_per_cm": [1349, 3419, 3511, 3565, 3760], "bonded_neighbours_Å": {"O57": "H117 0.97, Si53 1.62", "Si81": "F113 1.59, F114 1.62, N78 1.67, N85 1.69", "F114": "Si81 1.62", "H115": "F116 0.95", "F116": "H115 0.95", "H117": "O57 0.97"}, "bader_charges_e": {"O57": -1.49, "Si81": 3.19, "F114": -0.85, "H115": 0.81, "F116": -0.82, "H117": 0.68}, "gap_eV": {"r²SCAN+rVV10": 5.95, "HSE06-D3(BJ)": 6.84}, "dipole_e_Å": 0.11}, {"state": "the surface after the step", "is": "a minimum", "lengths_Å": {"Si81–F114": 1.6, "O57–H117": 0.96, "Si81–O57": 3.16}, "stiff_vibrations_per_cm": [1343, 3427, 3512, 3780], "bonded_neighbours_Å": {"O57": "H117 0.96, Si53 1.62", "Si81": "F113 1.59, F114 1.60, N78 1.67, N85 1.69", "F114": "Si81 1.60", "H117": "O57 0.96"}, "bader_charges_e": {"O57": -1.47, "Si81": 3.2, "F114": -0.85, "H117": 0.67}, "gap_eV": {"r²SCAN+rVV10": 5.76, "HSE06-D3(BJ)": 6.61}, "band_edges_from_the_vacuum_eV": {"r²SCAN+rVV10": {"highest_filled": -7.12, "lowest_empty": -1.36}, "HSE06-D3(BJ)": {"highest_filled": -7.92, "lowest_empty": -1.31}}, "dipole_e_Å": 0.24}, {"state": "the leaving gas", "is": "a molecule of HF", "lengths_Å": {"F116–H115": 0.92}, "stiff_vibrations_per_cm": [4047], "bonded_neighbours_Å": {"H115": "F116 0.92", "F116": "H115 0.92"}, "bader_charges_e": {"H115": 0.74, "F116": -0.74}, "homo_lumo_gap_eV": {"r²SCAN+rVV10": 9.72, "HSE06-D3(BJ)": 10.72}}]}, "structures": {"about": "Positions in Å of the reacting groups and the atoms that hold them, with the vacuum along +z. The minima and saddles are r²SCAN+rVV10's. The slab is periodic in its plane, so two bonded atoms may be printed a cell apart.", "the path's start": "Si53 6.44 9.70 11.31; O57 5.16 10.80 11.84; N78 4.00 13.26 12.39; Si81 5.20 12.22 12.92; N85 6.72 12.88 12.90; F113 4.83 11.49 14.26; F114 7.72 11.30 14.93; H115 7.21 10.44 15.08; F116 6.65 9.21 15.18; H117 4.31 10.32 11.87", "saddle 1": "Si53 6.51 9.73 11.36; O57 5.28 10.82 11.96; N78 4.19 13.38 12.23; Si81 5.22 12.28 13.00; N85 6.74 12.98 12.98; F113 4.27 11.68 14.13; F114 6.58 11.08 14.61; H115 6.56 10.07 14.99; F116 6.59 8.91 15.32; H117 4.38 10.43 11.84", "saddle 2": "Si53 6.47 9.76 11.36; O57 5.33 10.89 11.82; N78 4.30 13.21 11.98; Si81 5.20 12.41 13.22; N85 6.70 13.21 13.10; F113 4.04 12.66 14.34; F114 5.75 11.15 14.16; H115 6.28 10.04 15.09; F116 6.63 9.29 15.56; H117 4.70 11.14 11.13", "the path's end": "Si53 6.37 9.79 11.30; O57 5.16 10.79 11.71; N78 4.13 13.31 12.13; Si81 5.00 13.28 13.55; N85 6.63 13.44 13.15; F113 4.40 14.33 14.58; F114 4.90 11.94 14.45; H115 5.82 10.66 14.85; F116 6.33 9.93 15.16; H117 4.27 10.42 11.68"}, "notes_on_the_results": {"doubts": ["The path's start lies 1.82 eV above the adsorbed complex. No path up to it was converged, so a higher saddle may lie there.", "At the path's start F116–H117 parted already. No saddle was located for that, and one may lie higher."]}, "run_times": ["relaxations with the learned potential PET-MAD and D3(BJ) (113 atoms): 74 s on 8 vCPUs (Intel Xeon).", "search for the lowest product with the learned potential PET-MAD and D3(BJ), 2 runs (115 to 117 atoms): 356 to 485 s each on 16 vCPUs (AMD EPYC).", "search for the step's paths with the learned potential PET-MAD and D3(BJ) (117 atoms): 7,254 s on 16 vCPUs (AMD EPYC).", "starts for a second search with the learned potential PET-MAD and D3(BJ) (117 atoms): 250 s on 8 vCPUs (Intel Xeon).", "searches for saddles and their ends with a learned potential, and not DFT (117 atoms): 162 s on one shared H100.", "single points on a second search's paths with the learned potential PET-MAD and D3(BJ) (117 atoms): 355 s on 4 vCPUs (AMD EPYC).", "first guesses at the step's saddles with the learned potential PET-MAD and D3(BJ) (115 atoms): 202 s on 16 vCPUs (Intel Xeon).", "relaxations with a learned potential, and not DFT (115 atoms): 56 s on one shared H100.", "checks of the proposed structures with the learned potential PET-MAD and D3(BJ) (115 atoms): 32 s on 8 vCPUs (AMD EPYC).", "search for adsorbed complexes with the learned potential PET-MAD and D3(BJ), 2 runs (117 atoms): 821 to 1,266 s each on 16 vCPUs (AMD EPYC).", "single points of a molecule or a capped cluster in HSE06-D3(BJ), ωB97M-V, r²SCAN+rVV10, in a triple-zeta basis, in PySCF, 8 runs (2 to 17 atoms): 10 to 128 s each on 8 vCPUs (AMD EPYC).", "CCSD(T) of a molecule or a capped cluster in a triple-zeta basis, with MP2 in a quadruple-zeta one, in PySCF, 3 runs (2 to 13 atoms): 9 to 154 s each on 8 vCPUs (AMD EPYC).", "CCSD(T) of a molecule or a capped cluster in a triple-zeta basis, with MP2 in a quadruple-zeta one, in PySCF, 5 runs (15 to 17 atoms): 147 to 750 s each on 16 vCPUs (AMD EPYC, Intel Xeon)."]}